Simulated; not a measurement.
{"film": "amorphous Ga–Zn oxide (Ga:Zn = 1:5)", "defect": "one added H", "method": "Plane-wave PAW DFT in VASP 6.6.1, with the potentials In_d, Ga_d_GW, Zn, O and H, at 450 eV, in a periodic amorphous cell of about 72 metal atoms, made self-consistent at the one k-point (¼, ¼, ¼). Each run begins with a rough one in PBEsol, which in a charged cell gives a BRMIX warning, as it starts from neutral atoms. Every run is a single point at a structure that r²SCAN relaxed in our DFT code, in a cell that a learned potential had quenched. A defect's structure is a minimum from a search about one site. It needn't be the lowest there, nor its charge the stable one. The cell has one defect for about 100 O, and a uniform background cancels any charge. Its O are matched to the perfect film's by the least movement, which also names any vacant site, and a distance from the defect is from the nearest of that site and its H. r²SCAN and LAK are meta-GGAs, and HSE06 is a screened hybrid. A quadrupole coupling, as NMR sees it, is C_Q = eQV_zz/h, where V_zz is the largest principal value in size of the electric field gradient at the nucleus, with the atoms at rest and no spin. η is that tensor's asymmetry, from 0 to 1, and near 1 the sign of C_Q means little. Q is 2.85783 for ²H, −25.58 for ¹⁷O, 772 for ¹¹⁵In, 107 for ⁷¹Ga and 122 for ⁶⁷Zn, in mb (Pyykkö, Mol. Phys. 116, 1328, 2018), the last good to 8%. The cores are frozen, so their polarisation is left out. The atoms described are any H, any hydroxyl's O, the nearest metal to any H on metal and, where electrons are trapped, the nearby metal or pair of metals whose spheres gain most s electrons in r²SCAN. Beside an H, those must also match the metals that hold the electrons in our DFT code. If that leaves no O or no metal, the most changed one is added, which is that within 4 Å whose 1s level the defect moves most, up or down. In, Ga and Zn count as bonded to O within 2.65, 2.35 and 2.5 Å, and to H within 2.45, 2.2 and 2.25, and H to O within 1.3.", "film's_making": "The film is modelled by 7 cubic, periodic and stoichiometric cells of 150 atoms, with no surface and no hydrogen of their own. A learned potential cooled each from a melt, at 30 K/ps from 1,900 to 700 K, at no pressure. Most compositions were cooled more slowly, but those like this one then tend to crystallise. 1 more of this film's cells was dropped for beginning to crystallise. r²SCAN relaxed the cells to zero pressure, though a cube keeps a shear stress of about 1 GPa, and aged them: it put a vacancy (neutral, and +2) or a proton at each O, or a hydride beside each metal atom, relaxed, undid that and relaxed again, and kept any form that was over 0.04 eV lower with no O–O or metal–metal bond. A wider search can still find lower ones. A sputtered or ALD film isn't made so, and its structure may differ.", "known_errors": "Against PySCF's r²SCAN with all electrons in 11 small molecules, the gradients at In, Ga and Zn were on average 10 to 12% too small with the usual potentials, and 2 to 4% with semicore ones, which free the next s and p shells. With either they were about 4% too small at O, and 3% too large at H. In four cells of amorphous InGaZnO₄, semicore potentials raised In's by 10%, Ga's by 9% and Zn's by 4%. No value here is corrected for that. In five defects' cells with the usual potentials, a cutoff of 600 eV or four k-points moved an element's in r²SCAN by under 1% on average. No larger cell was tried, and no second code has repeated a film.", "lab_check": "Against seven measured couplings of Zn, Ga and O in crystalline oxides and hydroxides, r²SCAN's median miss was 20%, which misses our bar of 15%, LAK's 20% and HSE06's 18%. r²SCAN's were 20 to 26% too small at three Ga, 43% at the one Zn, and up to 17% too large at three O. With semicore potentials, which we tried afterwards, its median miss was 18%. We found none at In or H, or in a film.", "series": "Quadrupole couplings: added H atoms in amorphous Ga–Zn oxide (Ga:Zn = 1:5)", "cell": {"name": "cell 2, site 108", "atoms_with_no_defect": "Ga12 Zn60 O78", "side_Å": 12.43, "film's_density_g/cm³": 5.27}, "charge": "−1", "hydrogen_is": "a hydroxyl", "atoms_within_4_Å_of_the_defect_or_described_below,_by_their_numbers_in_this_cell,_xyz_in_Å": "H 150: 0.00 0.00 0.00; O 90: 0.48 -0.84 0.06; Zn 58: 1.88 -0.81 -1.45; Zn 56: -0.77 -2.36 -0.38; Zn 53: 0.83 2.39 -0.58; Zn 44: 1.84 -1.08 1.49; O 117: 2.17 1.10 -1.31; O 143: -1.68 -1.56 -1.82; Zn 69: -0.62 1.85 2.39; O 93: 1.05 2.49 1.58; O 108: -2.28 0.87 2.09; O 81: -1.91 -2.31 1.22; Zn 16: -3.06 -0.79 1.24; Zn 13: -1.47 2.96 -1.01; O 79: 2.98 -2.02 -0.04; O 116: 3.14 0.24 1.84; O 135: 1.05 -1.94 3.04; Zn 32: 3.63 1.04 0.07; Ga 5: -3.24 -0.60 -1.92; O 126: 1.53 -1.66 -3.11; O 77: -3.84 0.06 -0.32; O 136: 0.06 0.75 -3.82; Zn 14: -0.88 -2.49 2.91", "about_this_form": ["Its H is bonded as at charge +1, and metals nearby trap the two further electrons. Except in Ga-rich films with no In, such forms nearly always lie over their site's form at +1 in HSE06, even with the Fermi level at the conduction edge.", "The film doesn't go back once this defect is undone, so its changes include a lasting rearrangement."], "nuclei": [{"nucleus": "²H of atom 150", "is": "a hydroxyl's H", "neighbours_(and_how_many_O_each_metal_has)": "nearest O at 0.970 and 2.76 Å; its O has Zn at 1.98 Å (4 O), Zn at 2.02 Å (4 O), Zn at 2.06 Å (4 O)", "C_Q_MHz": {"r²SCAN": 0.287, "LAK": 0.288, "HSE06": 0.289}, "η": {"r²SCAN": 0.01, "LAK": 0.02, "HSE06": 0.01}}, {"nucleus": "¹⁷O of atom 90", "is": "a hydroxyl's O", "neighbours_(and_how_many_O_each_metal_has)": "Zn at 1.98 Å (4 O), Zn at 2.02 Å (4 O), Zn at 2.06 Å (4 O); H at 0.970 Å", "from_the_defect_Å": 0.97, "in_the_perfect_film": "Zn at 1.93 Å (4 O), Zn at 1.94 Å (4 O), Zn at 2.03 Å (4 O), Zn at 2.05 Å (4 O)", "moved_from_there_Å": 0.15, "in_the_perfect_film_in_r²SCAN": {"C_Q_MHz": 1.58, "η": 0.89}, "C_Q_MHz": {"r²SCAN": -6.81, "LAK": -7.03, "HSE06": -6.86}, "η": {"r²SCAN": 0.29, "LAK": 0.27, "HSE06": 0.28}}, {"nucleus": "⁶⁷Zn of atom 13", "is": "a metal with a share of the trapped electrons", "neighbours": "O at 1.96 and 2.07 Å; nearest metal Zn at 2.41 Å", "from_the_defect_Å": 3.46, "in_the_perfect_film": "O at 1.93, 1.96, 2.04 and 2.14 Å; nearest metal Zn at 2.87 Å", "moved_from_there_Å": 1.02, "s_electrons_gained_in_r²SCAN": 0.17, "in_the_perfect_film_in_r²SCAN": {"C_Q_MHz": -20.7, "η": 0.48}, "C_Q_MHz": {"r²SCAN": 39.7, "LAK": 40.2, "HSE06": 40.2}, "η": {"r²SCAN": 0.51, "LAK": 0.51, "HSE06": 0.55}}, {"nucleus": "⁶⁷Zn of atom 53", "is": "a metal with a share of the trapped electrons", "neighbours": "O at 2.00, 2.00 and 2.18 Å; nearest metal Zn at 2.41 Å", "from_the_defect_Å": 2.6, "in_the_perfect_film": "O at 1.91, 1.95, 2.05 and 2.07 Å; nearest metal Zn at 2.82 Å", "moved_from_there_Å": 1.23, "s_electrons_gained_in_r²SCAN": 0.08, "in_the_perfect_film_in_r²SCAN": {"C_Q_MHz": -21.3, "η": 0.35}, "C_Q_MHz": {"r²SCAN": 19.2, "LAK": 19.7, "HSE06": 20.3}, "η": {"r²SCAN": 0.34, "LAK": 0.38, "HSE06": 0.4}}], "other_atoms_within_4_Å": {"columns": "the atom (and its neighbours), its distance from the defect in Å, C_Q in MHz in the perfect film in r²SCAN, the same here in r²SCAN, LAK and HSE06, and η here in r²SCAN", "rows": ["Zn 58 (4 O) 2.51 21.8 26.0 26.4 26.6 0.90", "Zn 56 (4 O) 2.51 7.6 -18.7 -19.0 -19.8 0.70", "Zn 44 (4 O) 2.60 23.4 28.4 29.0 29.0 0.50", "O 117 (Zn4) 2.76 -1.80 3.49 3.28 3.59 0.39", "O 143 (GaZn2) 2.93 4.71 -3.79 -3.57 -3.95 0.93", "Zn 69 (4 O, was 3 O) 3.09 53.8 -18.9 -19.3 -19.9 0.69", "O 93 (GaZn3) 3.13 -2.90 -2.60 -2.52 -2.70 0.39", "O 108 (Zn4) 3.21 3.50 2.55 2.30 2.67 0.40", "O 81 (Zn4) 3.24 1.60 1.66 1.63 1.67 0.61", "Zn 16 (4 O) 3.39 22.2 19.6 20.0 20.0 0.75", "O 79 (GaZn3) 3.60 -3.22 -2.74 -2.58 -2.86 0.58", "O 116 (Zn4) 3.65 -1.82 1.84 1.77 1.88 0.82", "O 135 (GaZn3) 3.76 2.39 1.69 1.61 1.79 0.53", "Zn 32 (4 O) 3.77 9.6 9.0 9.4 9.3 0.66", "Ga 5 (4 O) 3.81 10.4 12.7 12.8 13.4 0.70", "O 126 (GaZn2) 3.84 5.79 5.90 5.58 6.05 0.83", "O 77 (GaZn3) 3.85 -2.34 3.67 3.30 3.87 0.74", "O 136 (GaZn2) 3.89 4.15 5.04 4.60 5.27 0.34", "Zn 14 (4 O) 3.93 21.9 -18.2 -18.5 -18.9 0.34"]}, "run_times": ["r²SCAN ground state, with core levels and field gradients, in VASP, 2 runs (150 to 151 atoms): 351 to 541 s each on 16 vCPUs (AMD EPYC).", "LAK ground state, with core levels and field gradients, in VASP (151 atoms): 438 s on 16 vCPUs (AMD EPYC).", "HSE06 ground state, with core levels and field gradients, in VASP (151 atoms): 2,752 s on 16 vCPUs (Intel Xeon)."]}